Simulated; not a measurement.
{"formula": "Bi2Mo3O12", "space_group": "P2_1/c", "property": "Seebeck coefficient against doping and temperature", "of": {"carriers": "electrons"}, "method": {"name": "Boltzmann equation at a constant relaxation time, on r²SCAN's bands with spin–orbit coupling", "program": "The DFT code and BoltzTraP2 26.3.1", "known_error": "In our only tests with gaps over 1 eV in r²SCAN, on three oxides and TiCoSb, whose gaps reach 2.2 eV, it fell short of all 14 measured coefficients, typically by a third. Our checks add no k-points between the lines that a note describes, so a value can occasionally be off by several times what they show, above all where many bands cross near an edge, as in a supercell."}, "notes": ["Each mass is that of one parabolic band with as many electrons and the same conductivity or Seebeck coefficient.", "The values without an axis are for grains of all orientations side by side. In so low a symmetry the axes are the conductivity's principal ones, which are found anew at each doping and temperature.", "While one sign of carrier conducts, the coefficient depends on how the relaxation time changes with energy, and not on its length. The second set of values has scattering in proportion to the density of states, which in doped crystals missed measurements by more, nearly always falling short, and sometimes had the wrong sign.", "The highest power factor is sought among the dopings of 10¹⁷ to 10²¹ per cm³ that give the coefficient the carriers' own sign, and leave the Fermi level within 0.5 eV of the gap.", "Doping only moves the Fermi level in the static crystal's bands, which is crude at 10²¹ per cm³. Phonon drag and polarons are left out, and whether the crystal can be so doped or so heated isn't calculated.", "The remaining notes are on the crystal's structure and ground state.", "With spin–orbit coupling a gap in r²SCAN is usually too narrow, so it needn't be nearer the real one than the gap without."], "caution": "The crystal's structure or ground state is in some doubt; see the notes after the results.", "structure": {"cell": {"a": 7.709, "b": 11.463, "c": 11.951, "beta": 114.61}, "sites": [["Bi", "4e", 0.09, 0.1294, 0.4181], ["Bi", "4e", 0.2634, 0.6329, 0.7562], ["Mo", "4e", 0.0435, 0.6139, 0.4191], ["Mo", "4e", 0.2601, 0.1321, 0.8006], ["Mo", "4e", 0.4241, 0.6501, 0.1073], ["O", "4e", 0.0444, 0.2087, 0.8007], ["O", "4e", 0.0606, 0.0542, 0.2394], ["O", "4e", 0.1276, 0.2108, 0.0783], ["O", "4e", 0.1345, 0.5493, 0.5777], ["O", "4e", 0.1564, 0.0584, 0.6603], ["O", "4e", 0.2219, 0.6962, 0.1489], ["O", "4e", 0.2319, 0.7043, 0.4328], ["O", "4e", 0.2962, 0.5606, 0.9791], ["O", "4e", 0.3035, 0.0289, 0.9111], ["O", "4e", 0.3754, 0.2069, 0.4284], ["O", "4e", 0.4568, 0.0503, 0.2799], ["O", "4e", 0.4881, 0.185, 0.7973]], "relaxed_in": "r²SCAN", "starting_structure": "a calculated one from the Materials Project"}, "values": {"net_doping_per_cm3": [1e+18, 1e+19, 1e+20, 1e+21], "seebeck_coefficient_microvolt_per_K": {"300 K": [-633, -435, -242, -79], "600 K": [-715, -517, -320, -133], "900 K": [-754, -555, -357, -162]}, "seebeck_coefficient_with_scattering_by_density_of_states_microvolt_per_K": {"300 K": [-580, -382, -192, -43], "600 K": [-671, -472, -276, -97], "900 K": [-720, -522, -324, -135]}, "seebeck_coefficient_by_axis_microvolt_per_K": {"best conducting": {"300 K": [-646, -448, -256, -92], "600 K": [-729, -530, -333, -143], "900 K": [-763, -564, -366, -169]}, "second": {"300 K": [-620, -422, -226, -48], "600 K": [-689, -490, -293, -104], "900 K": [-731, -532, -334, -141]}, "third": {"300 K": [-599, -401, -206, -37], "600 K": [-677, -478, -282, -98], "900 K": [-726, -528, -330, -142]}}, "conductivity_over_relaxation_time_1e18_per_ohm_m_s": {"300 K": [0.0095, 0.095, 0.9, 6.5], "600 K": [0.0065, 0.065, 0.64, 5.2], "900 K": [0.005, 0.049, 0.49, 4.2]}, "conductivity_over_relaxation_time_by_axis_1e18_per_ohm_m_s": {"best conducting": {"300 K": [0.018, 0.18, 1.7, 14], "600 K": [0.014, 0.14, 1.3, 12], "900 K": [0.011, 0.11, 1.1, 9.6]}, "second": {"300 K": [0.0065, 0.065, 0.61, 3.4], "600 K": [0.0038, 0.037, 0.36, 2.5], "900 K": [0.0025, 0.025, 0.25, 1.9]}, "third": {"300 K": [0.0044, 0.044, 0.39, 1.9], "600 K": [0.0022, 0.022, 0.21, 1.4], "900 K": [0.0014, 0.014, 0.14, 1.1]}}, "fermi_level_above_the_conduction_band_bottom_eV": {"300 K": [-0.13, -0.07, -0.01, 0.09], "600 K": [-0.33, -0.21, -0.08, 0.06], "900 K": [-0.54, -0.36, -0.18, 0.02]}, "conductivity_mass_in_electron_masses": {"300 K": [3.0, 3.0, 3.1, 4.3], "600 K": [4.3, 4.3, 4.4, 5.4], "900 K": [5.7, 5.7, 5.8, 6.7]}, "seebeck_mass_in_electron_masses": {"300 K": [2.9, 2.9, 2.9, 2.7], "600 K": [2.8, 2.8, 2.8, 2.6], "900 K": [2.5, 2.5, 2.5, 2.3]}, "highest_power_factor_over_relaxation_time_1e10_W_per_m_K2_s": {"300 K": 6.1, "600 K": 10, "900 K": 11}, "doping_at_that_power_factor_per_cm3": {"300 K": 3e+20, "600 K": 5e+20, "900 K": 7e+20}, "seebeck_coefficient_at_that_power_factor_microvolt_per_K": {"300 K": -165, "600 K": -180, "900 K": -188}, "gap_of_these_bands_eV": 2.72}, "ground_state": {"method": "r²SCAN", "program": "dft", "energy_above_hull_meV_per_atom": 0, "magnetic_order": "none"}, "notes_on_the_results": {"notes": ["The bands have a gap of 2.72 eV, against a gap of 2.90 eV without spin–orbit coupling.", "Within 0.3 eV of their bottom, the conduction bands have minima at a point near k = (0.08, 0, 0.22) (2 valleys), at Γ (one valley, 0.06 eV higher), at Γ (one valley, 0.15 eV higher), at Γ (one valley, 0.17 eV higher) and further off at other points. Here k is in the reciprocal axes of the conventional cell. Valleys with a barrier of under 15 meV between them count as one. Where two bands cross, the interpolation can make the crossing look like a valley.", "The sums count the calculated bands' states within 1.2 eV of the band edges, with BoltzTraP2's limit on the Fermi function's argument (fd._FD_XMAX) set to 60. For the second set, our script finds the mean squared velocity at each energy in bins of 0.005 meV, on up to eight randomly shifted k-meshes.", "BoltzTraP2 interpolated the bands from 459 k-points that symmetry leaves distinct, and misses further points near the edges by about 1 meV. The crystal's lattice planes lie up to 11.5 Å apart, so each k-point near a band edge was put on a line of 16 across the zone, at right angles to those planes. As a check, the sums were repeated with lines of half as many, and with a Fourier series that is smoother from one line to the next, each time with other random shifts. That changes the given tables of Seebeck coefficients and conductivities by 2% or less, with a coefficient's size taken as at least 86 μV/K and at most 500.", "The remaining notes are on the crystal's structure and ground state.", "The ground state's band edges weren't searched for again with spin–orbit coupling, so its gap with that may be too wide.", "Without spin–orbit coupling, a wide gap in r²SCAN of an oxide of Bi is typically within about 10% of the measured edge of absorption."]}, "run_times": {"this_property": ["r²SCAN+SOC single point with band energies, 4 runs (68 atoms, 12 k-points): from 2.2 min (bands at 17 k-points) to 4.3 min (bands at 52 k-points) on 16 vCPUs (AMD EPYC), summing to 12 min.", "r²SCAN+SOC single point with band energies, 6 runs (68 atoms, 12 k-points): from 5.3 min (bands at 58 k-points) to 9.0 min (bands at 59 k-points) on 16 vCPUs (Intel Xeon), summing to 42 min.", "BoltzTraP2, band interpolation and Boltzmann transport, 3 runs (68 atoms, 52 bands): from 22 s (250 irreducible k-points) to 26 s (459 irreducible k-points) on 4 vCPUs (AMD EPYC), summing to 70 s.", "BoltzTraP2, band interpolation and search for valleys (68 atoms, 52 bands, 114 irreducible k-points): 2 s on 4 vCPUs (Intel Xeon).", "Together these used 15 vCPU-hours."]}}